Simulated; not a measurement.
{"formula": "Rb2Na3CuAs2", "space_group": "P6_3/mmc", "property": "band gap", "method": {"name": "HSE06, without phonons or spin–orbit coupling, but for the values that name the coupling", "program": "dft", "known_error": "In our tests on 80 compounds of Cu or Ag, HSE06 missed the measured gap by 0.35 eV on average, and was usually too narrow."}, "structure": {"cell": {"a": 5.208, "c": 19.663}, "sites": [["Rb", "4f", "1/3", "2/3", 0.0521], ["Na", "2c", "1/3", "2/3", 0.25], ["Na", "4e", 0, 0, 0.1609], ["Cu", "2d", "1/3", "2/3", 0.75], ["As", "4f", "1/3", "2/3", 0.6349]], "relaxed_in": "r²SCAN+rVV10", "starting_structure": "a calculated one, made by putting other elements into a structure from the Materials Project or the Crystallography Open Database and relaxing it with the learned potential PET-OMat"}, "values": {"band_gap_eV": 0.83, "gap_type": "direct", "valence_top_at": "Γ", "conduction_bottom_at": "Γ", "least_direct_gap_eV": 0.83, "band_gap_with_spin_orbit_eV": 0.76}, "ground_state": {"method": "r²SCAN+rVV10", "program": "dft", "energy_above_hull_meV_per_atom": 40, "band_gap_eV": 0.52, "magnetic_order": "none"}, "notes_on_the_results": {"notes": ["The gap with spin–orbit coupling is HSE06's, less the 0.07 eV that the coupling takes from the gap in r²SCAN on this structure."]}, "run_times": {"this_property": ["HSE06 single point with band energies (16 atoms, 50 k-points, bands at 2 k-points): 59 s on 16 vCPUs (Intel Xeon).", "r²SCAN single point, 2 runs (16 atoms): 20 s (50 k-points) and 30 s (98 k-points) on 4 vCPUs (Intel Xeon).", "r²SCAN single point with band energies (16 atoms, 72 k-points, bands at 46 k-points): 11 s on 16 vCPUs (Intel Xeon).", "r²SCAN single point with band energies (16 atoms, 72 k-points, bands at 3 k-points): 24 s on 4 vCPUs (Intel Xeon).", "r²SCAN+SOC single point with band energies (16 atoms, 50 k-points, with a search for the band edges over many further k-points): 15 s on 16 vCPUs (Intel Xeon).", "Together these used 28 vCPU-minutes.", "Of these, the runs added for a study of the band edges with spin–orbit coupling (methods run: r²SCAN, r²SCAN+SOC) used 12 vCPU-minutes.", "A calculation may also rest on runs that weren't added for it."]}}